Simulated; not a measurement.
{"formula": "YbAu3", "space_group": "Pmmn", "property": "electric field gradients and quadrupole couplings", "method": {"name": "r²SCAN", "program": "dft", "known_error": "These runs use the DFT code's usual PAW data, as the ground state did."}, "notes": ["The gradients are for atoms at rest. Vzz is the tensor's principal value of largest size. A coupling is the size of eQVzz/h, for the isotope's tabulated quadrupole moment Q (Stone, IAEA, INDC(NDS)-0833, 2021). A site's number counts its element's sites in the structure's order.", "Spin–orbit coupling is left out, which can move the gradients at and beside Yb and Au. In our tests it moved some heavy elements' by next to nothing, and Bi's in Bi₂Se₃ by over half.", "The gradients are those of the magnetic state, whose order, uneven filling of the orbitals or slight distortion can give a site a gradient or an asymmetry that the structure's symmetry forbids. Where it makes a site's atoms differ, the largest is given. An NQR line leaves out the hyperfine field of that order, which would split it.", "The remaining notes are on the crystal's structure and ground state.", "r²SCAN binds trivalent Yb too weakly, by about 0.6 eV for each Yb atom beyond its usual error, and divalent YbCl₂ by 0.4, in our tests against measurement. It also puts Yb's filled 4f levels too high, which narrows the gap of a compound of divalent Yb or closes it."], "caution": "Some of these results are doubtful; see the notes after them.", "structure": {"origin_choice": 2, "cell": {"a": 4.963, "b": 6.095, "c": 5.191}, "sites": [["Yb", "2a", 0.25, 0.25, 0.1598], ["Au", "2b", 0.25, 0.75, 0.177], ["Au", "4e", 0.25, -0.0041, 0.6659]], "relaxed_in": "r²SCAN", "starting_structure": "a measured one from the Crystallography Open Database"}, "values": {"sites": {"Yb": {"Vzz_1e21_V_per_m2": null}, "Au1": {"Vzz_1e21_V_per_m2": 11.7, "asymmetry": 0.88, "Vzz_axis": "along b (towards a neighbouring Yb)", "isotope": "197Au", "quadrupole_coupling_size_MHz": 154, "highest_NQR_line_MHz": 86.6}, "Au2": {"Vzz_1e21_V_per_m2": -2.97, "asymmetry": 0.68, "Vzz_axis": "along b (towards a neighbouring Au)", "isotope": "197Au", "quadrupole_coupling_size_MHz": 39.3, "highest_NQR_line_MHz": 21.1}}}, "ground_state": {"method": "r²SCAN", "program": "dft", "energy_above_hull_meV_per_atom": 0, "magnetic_order": "antiferromagnetic", "kind_of_order_is_decided_in_this_method": false}, "notes_on_the_results": {"notes": ["In 10²¹ V/m², Vzz comes out as +2.73 (asymmetry 0.59) at Yb. That isn't given as a value, since the f shell may be partly filled, and this calculation can't be relied on for which of its orbitals are filled.", "By Löwdin's projections in the DFT code, Au1's d orbitals hold 9.69 electrons, and dxy + dx²−y² − (dxz + dyz)/2 − dz² is +0.02, with z along the axis of Vzz; Au2's d orbitals hold 9.69 electrons, and dxy + dx²−y² − (dxz + dyz)/2 − dz² is −0.01, with z along the axis of Vzz. These counts move charge from anions to cations, so they compare only between sites with like neighbours, and to about 0.03 electron. A positive imbalance makes Vzz more positive, but uneven p orbitals, which aren't counted, often outweigh it.", "The gradient at Au1 and Au2 is less sure than the known error says. Those of linear gold(I) were 11 to 38% too small, and those of square-planar gold(III) up to 1.9 mm/s off, most of all where the measured one is near zero.", "Where the asymmetry is near 1, Vzz's sign and axis say little.", "The remaining notes are on the crystal's structure and ground state.", "Learned potentials relaxed some other structures of this formula and put them higher, and DFT didn't calculate them, so one may still be lower.", "The magnetic order is undecided, since the lowest states are too close to rank with confidence. DFT often gives a metal weak moments that the real one lacks, so this one's may not be real."]}, "run_times": {"this_property": ["r²SCAN single point with electric field gradients (16 atoms, 588 k-points, spin-polarised): 4.8 min on 16 vCPUs (Intel Xeon).", "r²SCAN single point with electric field gradients on a coarser k-mesh as a check (16 atoms, 288 k-points, spin-polarised): 4.9 min on 16 vCPUs (Intel Xeon).", "r²SCAN single point (16 atoms, 288 k-points, spin-polarised): 2.8 min on 16 vCPUs (AMD EPYC).", "Together these used 3.3 vCPU-hours."]}}